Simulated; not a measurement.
{"formula": "Eu2Co(SO4)2(TeO3)2", "space_group": "P-1", "property": "Mössbauer parameters", "of": {"nucleus": "151Eu"}, "method": {"name": "r²SCAN", "program": "dft", "known_error": "In our tests its isomer shifts missed 26 measured ones by 1.3 mm/s on average, of a range of 14."}, "notes": ["Those differ slightly, which adds to the error of any difference between the runs, and can by itself fail a check.", "The parameters are for atoms at rest. Velocities are for the γ ray of 21.54 keV. They are calculated without the U, on the structure and in the magnetic order that r²SCAN+U gave. The coupling is eQVzz, for the ground level's tabulated quadrupole moment Q of +903 mb (Stone, IAEA, INDC(NDS)-0833, 2021).", "The isomer shift is against EuF₃, from the density at the nucleus by a straight line that is fitted to the measured shifts of 26 sites. It spreads the shifts of Eu(II) about half as widely again as they are measured. For Eu(III) it has held only in oxides and a fluoride. Beside Cl and Br, r²SCAN left that ion partly divalent, and its shift 4 mm/s too low. We haven't compared this nucleus's calculated couplings with measured ones.", "Spin–orbit coupling is left out, which can move the gradients at and beside Eu and Te. In our tests it moved some heavy elements' by next to nothing, and Bi's in Bi₂Se₃ by over half.", "The gradients are those of the magnetic state, whose order, uneven filling of the orbitals or slight distortion can give a site a gradient or an asymmetry that the structure's symmetry forbids.", "In a metal, Eu that is really trivalent or of intermediate valence can come out too nearly divalent, with a shift that is several mm/s too low.", "The remaining notes are on the crystal's structure and ground state.", "r²SCAN can make the volume of a compound of divalent Eu 5% too small. It also binds trivalent Eu too weakly, by about 0.6 eV for each Eu atom beyond its usual error, in our test against measurement.", "r²SCAN+U can choose the wrong magnetic order, or give one to a crystal that really has none."], "caution": "Some of these results are doubtful; see the notes after them.", "structure": {"cell": {"a": 5.275, "b": 7.947, "c": 8.207, "alpha": 63.31, "beta": 73.28, "gamma": 85.29}, "sites": [["Eu", "2i", 0.0793, 0.252, 0.5137], ["Co", "1a", 0, 0, 0], ["Te", "2i", 0.4872, 0.7291, 0.1559], ["S", "2i", 0.2385, 0.7524, 0.755], ["O", "2i", 0.1105, 0.5913, 0.7593], ["O", "2i", 0.1215, 0.7723, 0.9308], ["O", "2i", 0.1887, 0.9217, 0.5884], ["O", "2i", 0.251, 0.9242, 0.1588], ["O", "2i", 0.2633, 0.5635, 0.3922], ["O", "2i", 0.2746, 0.183, 0.7624], ["O", "2i", 0.4753, 0.2718, 0.2702]], "relaxed_in": "r²SCAN+U (U = 2.3 eV on Co)", "starting_structure": "a calculated one from the Materials Project"}, "values": {"sites": {"Eu": {"isomer_shift_mm_per_s": -2.7, "quadrupole_coupling_mm_per_s": null}}}, "ground_state": {"method": "r²SCAN+U", "program": "dft", "energy_above_hull_meV_per_atom": 0, "magnetic_order": "ferromagnetic", "kind_of_order_is_decided_in_this_method": false}, "notes_on_the_results": {"notes": ["At Eu the calculation gives a quadrupole coupling eQVzz of +7.46 mm/s, from Vzz = +5.93 at 28° to its shortest bond (to O) and η = 0.69, with Vzz in 10²¹ V/m².", "No quadrupole coupling is given as a value, since the f shell isn't half full, and this calculation can't be relied on for which of its orbitals are filled.", "No hyperfine field is given, since in our tests at Eu and Gd its contact part was 3 to 8 times the whole measured field.", "By the DFT code in r²SCAN the crystal is a metal, with moments of up to 6.17 μB, so these values are of another state than the DFT code's in r²SCAN+U.", "The remaining notes are on the crystal's structure and ground state.", "Its Eu has a moment of about 6 μB, which marks it as trivalent, or nearly so. The real trivalent ion has no moment in its ground state, since its orbital moment, which is left out here, cancels its spin. r²SCAN+U also puts its one empty majority-spin 4f level at or just above the Fermi level, which closes any real gap or makes it far too narrow.", "The magnetic order is undecided, since the lowest states are too close to rank with confidence.", "The electrons with a U may settle in several states, and this is the lowest that a search found in this cell.", "The ground state's Fermi level lies about 0.2 eV below a gap of about 2.9 eV, with 2 holes between them for every 21 atoms. r²SCAN puts europium's filled 4f states too high, which often closes a gap, and then makes its magnetic order unreliable. In that functional the crystal's electrons nearly fill whole bands, so the real one may well be a semiconductor."]}, "run_times": {"this_property": ["r²SCAN single point (21 atoms, 45 k-points, spin-polarised): 4.8 min on 16 vCPUs (AMD EPYC).", "r²SCAN single point (21 atoms, 360 k-points, spin-polarised): 2.2 min on 16 vCPUs (AMD EPYC).", "r²SCAN single point with electric field gradients, with its SCF unconverged, 2 runs (21 atoms, spin-polarised): 8.2 min (360 k-points) and 17 min (672 k-points) on 16 vCPUs (AMD EPYC).", "r²SCAN single point with electric field gradients (21 atoms, 672 k-points, spin-polarised): 14 min on 16 vCPUs (AMD EPYC).", "r²SCAN single point with electric field gradients (21 atoms, 360 k-points, spin-polarised): 42 min on 32 vCPUs (AMD EPYC).", "Together these used 35 vCPU-hours."]}}